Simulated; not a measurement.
{"formula": "MgPt5Zn4", "space_group": "P4/mmm", "property": "optical response and colour of a metal", "method": {"name": "r²SCAN", "program": "dft", "known_error": "In our tests on 21 metals, its reflectance near 633 nm missed the measured one by 4 percentage points in the median, but by 19 to 28 in copper, TiN and AuAl₂, and in an earlier test by 38 in VN."}, "notes": ["The spectrum is that of independent particles, without local fields or spin–orbit coupling. The free electrons' damping isn't calculated, but taken as 0.1 eV. The transitions between bands are smeared by 0.1 eV, and their lifetimes, which would smooth peaks and dips, are left out.", "A reflectance is a flat surface's at normal incidence, and the colour is that of its mirror reflection in daylight. They and ε are means over polarisations. The film is free-standing and has that mean ε, and the sunlight is AM1.5G. The sphere is far smaller than the wavelength, and a value for a range is a mean over photon energy.", "The lowest plasmon is taken as the first energy at which ε₁ rises through zero with an ε₂ under 2, or under 5 if that zero is sharp. The strongest peak of energy loss can lie far higher. Over 8 eV ε₁ often grazes zero, so the plasmon can be many eV wide, and another zero could have counted. Its energy hasn't been tested against measurement."], "values": {"unscreened_plasma_energy_of_free_electrons_eV": 6.78, "polarisation_of_plasmon_and_onset": "none, as they are those of the mean ε", "lowest_plasmon_eV": 14.72, "interband_onset_eV": null, "reflectance_percent": {"450 nm": 52, "550 nm": 57, "633 nm": 60, "650 nm": 61}, "permittivity_at_633_nm": {"ε1": -6.2, "ε2": 15}, "interband_ε2": {"0.5 eV": 56, "0.75 eV": 20, "1 eV": 15, "1.25 eV": 15, "1.5 eV": 17, "2 eV": 14, "3 eV": 10, "5 eV": 6.6}, "plasmonic_quality_−ε1/ε2_at_633_nm": 0.41, "colour_CIELAB": {"L*": 81, "a*": 0, "b*": 5, "C*": 5}, "sunlight_absorbed_by_an_opaque_piece_percent": 34, "daylight_through_a_10_nm_film_percent": 30, "width_of_hyperbolic_range_eV": 0.0, "absorption_of_a_small_sphere_in_water_um2_per_um3": {"400 to 700 nm": 20, "700 to 1350 nm": 5.8}, "mean_interband_ε2_from_800_to_2500_nm": 20}, "structure": {"cell": {"a": 2.877, "c": 17.393}, "sites": [["Mg", "1a", 0, 0, 0], ["Pt", "1d", 0.5, 0.5, 0.5], ["Pt", "2h", 0.5, 0.5, 0.1069], ["Pt", "2h", 0.5, 0.5, 0.3026], ["Zn", "2g", 0, 0, 0.2043], ["Zn", "2g", 0, 0, 0.4013]], "relaxed_in": "r²SCAN", "starting_structure": "a calculated one from the Alexandria database"}, "ground_state": {"method": "r²SCAN", "program": "dft", "energy_above_hull_meV_per_atom": 6, "magnetic_order": "none"}, "notes_on_the_results": {"notes": ["The mean ε₁ first rises through zero at 4.54 eV, but with an ε₂ of 6.1 that is too damped to count as a plasmon. The lowest zero that is sharp, or has little loss, is the plasmon at 14.72 eV.", "The mean ε₂ of the transitions between bands is already over 1 at 0.3 eV, the lowest energy that is looked at, so no onset is given. A clear window, in which it stays under 1 just above the plasmon, is looked for only where the plasmon lies under 5 eV.", "At 633 nm, by axis, ε is −1.5 + 17i across c and −16 + 12i along c. Depending on the polarisation, it reflects 52% across c and 75% along c, a contrast of 23 points.", "The absorption of a small sphere of it in water has no strong, clear peak between 0.5 and 5 eV, but rises to 56 μm² per μm³ by 5 eV. The sphere's plasmon needs ε₁ near −3.5 and a small ε₂.", "From 6.67 eV to 7.72 eV, ε₁ is negative for one polarisation and positive for another, and that is the widest of several such stretches. But to count as hyperbolic it has to be larger in size than ε₂ in both, and no such range is 0.05 eV wide. Within that stretch it comes nearest at 7.48 eV, where ε is −0.20 + 4.3i across c and 0.19 + 4.2i along c."]}, "run_times": {"this_property": ["r²SCAN single point with independent-particle optics (10 atoms, 484 k-points, 242-point k-mesh for the optics, 147 bands, k·p interpolation between the k-points): 1.9 min on 4 vCPUs (AMD EPYC)."]}}